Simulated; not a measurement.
{"formula": "MnThTe3", "space_group": "Cmcm", "property": "refractive index and optical absorption", "method": {"name": "r²SCAN+rVV10 by independent particles, moved to HSE06's gap, without excitons, local fields, phonons or spin–orbit coupling", "program": "dft", "known_error": "In our test on PbTe, whose gap spin–orbit coupling nearly closes, this method falsely made it a solar cell of 28% efficiency."}, "notes": ["In a magnet one shift for all transitions is crude, and those within an ion's own shell, which colour many such crystals, are missing. If p, d or f levels of Te form a band edge, spin–orbit coupling mixes them, which can brighten a weak or forbidden transition, though not one that parity forbids, and can shrink the spread between polarisations.", "Spin–orbit coupling, which is left out, may change the gap and this spectrum.", "HSE06 can hold up moments and open a false gap in a compound that is really a metal, as many with one d electron or a mixed valence are.", "The onsets share the error of HSE06's gap. In our tests on eight chalcogenides of divalent manganese, HSE06 missed the measured gap by 0.3 eV on average, and was about 1 eV too narrow in the one oxide.", "The remaining notes are on the crystal's structure and ground state.", "Without a U, the gap in r²SCAN+rVV10 of a compound with moments on an open d shell can be several times too narrow.", "With spin–orbit coupling a gap in r²SCAN+rVV10 is usually too narrow, so it needn't be nearer the real one than the gap without.", "r²SCAN+rVV10 can choose the wrong magnetic order, or give one to a crystal that really has none."], "caution": "Some of these results are doubtful; see the notes after them.", "values": {"refractive_index_at_long_wavelengths": 3.43, "electronic_permittivity": 11.8, "refractive_index_at_589_nm": 4.42, "refractive_index_at_589_nm_by_polarisation": {"along a": 4.41, "along b": 4.4, "along c": 4.45}, "birefringence_at_long_wavelengths": 0.088, "birefringence_at_589_nm": 0.051, "abbe_number": null, "onset_of_direct_absorption_at_1_per_μm_eV": 1.55, "onset_above_band_gap_eV": 0.87, "onset_of_direct_absorption_at_10_per_μm_eV": 2.0, "direct_absorption_at_589_nm_per_μm": 14, "efficiency_of_an_ideal_solar_cell_0.5_μm_thick_by_direct_absorption_percent": 10.5}, "structure": {"cell": {"a": 4.295, "b": 13.674, "c": 10.011}, "sites": [["Mn", "4a", 0, 0, 0], ["Th", "4c", 0, 0.2484, 0.25], ["Te", "4c", 0, 0.9187, 0.25], ["Te", "8f", 0, 0.3565, 0.5557]], "relaxed_in": "r²SCAN+rVV10", "starting_structure": "a guess, made by putting other elements into another crystal's structure, and relaxing or resizing it with learned potentials"}, "ground_state": {"method": "r²SCAN+rVV10", "program": "dft", "energy_above_hull_meV_per_atom": 0, "magnetic_order": "antiferromagnetic"}, "notes_on_the_results": {"notes": ["Spin–orbit coupling takes much of r²SCAN+rVV10's gap, so this spectrum, which lacks it, may be far from the real one.", "Every transition is moved up by 0.29 eV, which makes the least direct gap 1.05 eV, as in HSE06. The band gap in HSE06 is 0.68 eV, and without phonons nothing is absorbed between the two.", "The transition across r²SCAN+rVV10's least direct gap is forbidden or nearly so: its Kane energy 2|p|²/m is under 0.01 eV. The first transition at that point whose mean Kane energy is 1 eV or more lies 1.15 eV higher.", "Direct absorption that is under 1 per μm, but can still matter in a thick piece, begins at the least direct gap of 1.05 eV.", "Some polarisation reaches 1 per μm at 1.47 eV, and at 1.65 eV all of them do, a spread of 0.18 eV. By axis, it is first reached at 1.49 eV along a, 1.49 eV along b and 1.65 eV along c.", "Up to 8 eV, the mean ε₂, smoothed by 0.1 eV, has peaks of 13 at 2.6 eV and 15 at 3.8 eV.", "Light of 589 nm lies above the direct gap, so the index there is the real part of a complex one, which we haven't tested and which can change fast with the wavelength. The mean index doesn't rise from 656 nm to 486, where it is 4.22 and 4.10, so it has no Abbe number.", "Sunlight (AM1.5G) offers 61.1 mA/cm² above the band gap of 0.68 eV, of which a film 500 nm thick on a mirror, with no reflection at its front, absorbs 29.8 by direct transitions. With only the radiative loss of a perfect absorber with that gap, a film's efficiency would be 10.5%. With so indirect a gap a real film also absorbs with a phonon's help, as silicon does, and could be far more efficient.", "The order of its spins splits polarisations that the given structure makes alike, so the spread of the onsets is unsure, and the birefringence may owe something to that order.", "The remaining notes are on the crystal's structure and ground state.", "The ground state's band edges weren't searched for again with spin–orbit coupling, so its gap with that may be too wide."]}, "run_times": {"this_property": ["HSE06 single point with band energies, 2 runs (20 atoms, 12 k-points, bands at 5 k-points, spin-polarised): 90 s to 1.8 min each on 16 vCPUs (AMD EPYC).", "PBEsol+U single point, 2 runs (20 atoms, 6 k-points, spin-polarised): 14 to 15 s each on 4 vCPUs (AMD EPYC).", "PBEsol+U search for the lowest filling of the orbitals (20 atoms, 6 k-points, spin-polarised, light settings): 40 s on 4 vCPUs (AMD EPYC).", "r²SCAN+rVV10 single point with independent-particle optics (20 atoms, 144 k-points, 72-point k-mesh for the optics, 322 bands, k·p interpolation between the k-points, spin-polarised): 5.1 min on 16 vCPUs (AMD EPYC).", "r²SCAN+rVV10 single point with independent-particle optics (20 atoms, 144 k-points, 1 k-point for the optics, 100 empty bands, spin-polarised): 85 s on 16 vCPUs (AMD EPYC).", "Together these used 2.7 vCPU-hours."]}}